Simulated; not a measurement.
{"formula": "Na2Ni(SeO4)2·2H2O", "space_group": "P-1", "property": "surface energy and band edges", "of": {"face": "(0 0 1)", "termination": "O2H, with H at 0.56 Å beneath it as cut"}, "method": {"name": "r²SCAN+U (U = 2.4 eV on Ni) on a slab, with HSE06 for the band edges that are marked so", "program": "dft", "known_error": "Magnets with a gap are untested, and on ten faces of other crystals ionisation energies were on average 0.8 eV too low in r²SCAN and 0.4 eV off in HSE06, and up to 1.7 and 1.1 too low. No slab in those tests had a U."}, "notes": ["The slab was started in the crystal's magnetic order, and no other was tried at the face.", "The moments are sizes, for each element's outermost atoms, however deep those lie. Each is within a sphere whose radius is about 0.4 of its atom's shortest bond, so a change in that bond at the face changes the value by that alone.", "With a U, the d or f electrons at a face may have several states, and no other was sought.", "The slab is bare and stoichiometric. A learned potential (PET-OMat) chose its cut and starting positions, from which r²SCAN+U relaxed it, with its middle held. A reconstruction may have been missed.", "The remaining notes are on the crystal's structure and ground state.", "In our tests on oxides of divalent Mn or Ni, the gap in r²SCAN with a U was mostly too narrow, by up to 1.8 eV.", "r²SCAN+U can choose the wrong magnetic order, or give one to a crystal that really has none."], "values": {"surface_energy_J_per_m2": 0.24, "ionisation_energy_eV": 7.53, "electron_affinity_eV": 3.43, "ionisation_energy_hse06_eV": 8.32, "electron_affinity_hse06_eV": 3.01, "gap_at_face_eV": 4.1, "tensile_surface_stress_averaged_over_directions_N_per_m": 0.5, "outer_atoms_move_out_from_slab_middle_A": {"O": -0.02, "H": 0.04}, "moment_within_spheres_of_topmost_atoms_μB": {"Ni": 1.73}, "their_moment_within_spheres_in_the_crystal_μB": {"Ni": 1.72}}, "structure": {"cell": {"a": 5.49, "b": 5.918, "c": 7.148, "alpha": 108.65, "beta": 98.62, "gamma": 107.43}, "sites": [["Na", "2i", 0.3408, 0.7164, 0.2499], ["Ni", "1a", 0, 0, 0], ["H", "2i", 0.0835, 0.1523, 0.7053], ["H", "2i", 0.1385, 0.1245, 0.3886], ["Se", "2i", 0.3313, 0.669, 0.761], ["O", "2i", 0.0704, 0.9602, 0.2699], ["O", "2i", 0.0819, 0.6661, 0.8685], ["O", "2i", 0.2849, 0.367, 0.6285], ["O", "2i", 0.3504, 0.834, 0.617], ["O", "2i", 0.3956, 0.226, 0.0494]], "relaxed_in": "r²SCAN+U (U = 2.4 eV on Ni)", "starting_structure": "a measured one from the Crystallography Open Database", "slab": {"atoms": 114, "thickness_A": 19.6, "surface_cell": {"a": 5.92, "b": 10.8, "gamma": 104.1}}}, "ground_state": {"method": "r²SCAN+U", "program": "dft", "energy_above_hull_meV_per_atom": 0, "magnetic_order": "antiferromagnetic"}, "notes_on_the_results": {"notes": ["The cut breaks 6.5 Na–O (2.48 Å) bonds per nm², besides 6.5 H···O (1.72 Å) hydrogen bonds, for the two new faces together."]}, "run_times": {"this_property": ["The learned potential PET-OMat, first guess at the structure, which DFT may not use (38 atoms): 11 s on 4 vCPUs (Intel Xeon).", "The learned potential PET-OMat, screening and relaxations of candidate slabs, 5 runs: from 9 s (at most 96 atoms) to 21 min (at most 200 atoms, 10 faces) on 16 vCPUs, summing to 35 min.", "r²SCAN+U relaxation in a fixed cell, 6 runs (spin-polarised, cell with vacuum): from 66 s (76 atoms, 6 k-points, 7 steps) to 3.9 min (190 atoms, 4 k-points, 7 steps) on 16 vCPUs, summing to 12 min.", "r²SCAN+U single point, 12 runs (spin-polarised): from 11 s (38 atoms, 30 k-points) to 1.9 min (190 atoms, 4 k-points, cell with vacuum) on 16 vCPUs (AMD EPYC), summing to 9.1 min.", "r²SCAN+U single point with band energies, 5 runs (spin-polarised): from 7 s (38 atoms, 18 k-points, bands at 1 k-point) to 5.7 min (190 atoms, 4 k-points, bands at 14 k-points, cell with vacuum) on 16 vCPUs (AMD EPYC), summing to 11 min.", "HSE06 single point with band energies (38 atoms, 18 k-points, bands at 1 k-point, spin-polarised): 42 s on 16 vCPUs (AMD EPYC).", "HSE06 single point, 3 runs (spin-polarised, cell with vacuum): from 3.2 min (76 atoms, 4 k-points) to 9.2 min (114 atoms, 4 k-points) on 16 vCPUs (AMD EPYC), summing to 17 min.", "Together these used 23 vCPU-hours.", "These runs were for 3 cuts of its faces together."]}}